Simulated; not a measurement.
{"formula": "Pd14Te", "space_group": "P-1", "property": "orbital make-up of the electronic states", "method": {"name": "r²SCAN, with Löwdin's projections of the states", "program": "our DFT code", "known_error": "In our tests on 61 crystals, our DFT code and VASP agreed within 0.05 eV on a centre and 1 point on a share nine times in ten, but another choice of orbitals often changes a share by 10 to 60% of itself, and typically moves a centre by 0.1 eV, or by 0.3 for an early metal's d and 0.7 for a metal's p."}, "notes": ["Our DFT code projects the states on free atoms' orbitals, made orthogonal by Löwdin's method, and our own script averages over energy, so counts and shares are approximate.", "A shell's centre is the mean energy of the middle 80% of its filled states, over all its element's atoms, and its marks are the means around their 10% and 90% points. Its count includes its share of the bonds, so a formally empty shell has one too.", "Energies are from the Fermi level, and states are counted down to −12 eV, or −17 for Te 5s and Te 5p. A shell may have gaps between its marks, so its centre is a mean and needn't be a level. Weight in a distant band can pull a mark far out, and the centre too.", "Densities of states are of both spins, and are converged to about 5%, except beside narrow peaks and in dips. Those at the Fermi level are averaged over about 0.1 eV, so beside a steep edge they take in its tail.", "The rest of the states lies in shells that aren't named, such as most elements' outer s, or in no orbital, as between the atoms. Most metals' empty p shells aren't projected on, so their neighbours' counts and shares take in part of that weight.", "These states are calculated without spin–orbit coupling, which would split Te 5p."], "caution": "The crystal's structure or ground state is in some doubt; see the notes after the results.", "structure": {"cell": {"a": 4.822, "b": 7.444, "c": 13.04, "alpha": 81.13, "beta": 90.12, "gamma": 90.8}, "sites": [["Pd", "2i", 0.0829, -0.08, 0.4146], ["Pd", "2i", 0.0755, 0.116, 0.2128], ["Pd", "2i", 0.0825, 0.316, 0.0169], ["Pd", "2i", 0.093, 0.5148, 0.8214], ["Pd", "2i", 0.1017, 0.7134, 0.6225], ["Pd", "2i", 0.2424, 0.5599, 0.4461], ["Pd", "2i", 0.2405, 0.7525, 0.2444], ["Pd", "2i", 0.2471, 0.95, 0.0488], ["Pd", "2i", 0.2577, 0.1492, 0.8533], ["Pd", "2i", 0.2555, 0.3463, 0.6561], ["Pd", "2i", 0.4037, 0.3866, 0.2766], ["Pd", "2i", 0.412, 0.5834, 0.0808], ["Pd", "2i", 0.4215, 0.7846, 0.8849], ["Pd", "2i", 0.4257, 0.9842, 0.6863], ["Te", "2i", 0.384, 0.2182, 0.4767]], "relaxed_in": "r²SCAN", "starting_structure": "a calculated one from the Open Quantum Materials Database"}, "values": {"filled_shells": {"Pd 4d": {"electrons_per_atom": 9.3, "centre_eV": -2.53, "lower_mark_eV": -4.6, "upper_mark_eV": -0.5}, "Te 5s": {"electrons_per_atom": 1.7, "centre_eV": -12.45, "lower_mark_eV": -13.6, "upper_mark_eV": -3.4}, "Te 5p": {"electrons_per_atom": 3.7, "centre_eV": -5.38, "lower_mark_eV": -6.9, "upper_mark_eV": -1.5}}, "states_at_the_fermi_level_per_eV_per_atom": 1.15, "mean_states_per_eV_per_atom_in_ranges_from_the_fermi_level": {"−1.5 to 0 eV": 1.73, "−0.3 to 0 eV": 1.53, "0 to 0.3 eV": 0.91, "0 to 1.5 eV": 0.43}, "shares_at_the_fermi_level_percent": {"Pd 4d": 91, "Te 5p": 2, "the rest": 6}, "states_at_the_fermi_level_per_eV_per_atom_of_its_element": {"Pd 4d": 1.13, "Te 5s": 0.084, "Te 5p": 0.42}}, "ground_state": {"method": "r²SCAN", "program": "our DFT code", "energy_above_hull_meV_per_atom": 15, "magnetic_order": "ferromagnetic", "kind_of_order_is_decided_in_this_method": false}, "notes_on_the_results": {"notes": ["Within 1.5 eV of the Fermi level the density of states, per eV and atom and averaged over about 0.1 eV, is highest (2.01) at −0.40 eV. Within 1.5 eV of the Fermi level it is lowest (0.23) at +1.15 eV.", "The remaining notes are on the crystal's structure and ground state.", "The crystal's relaxation moved far from the starting structure.", "The magnetic order is undecided, since the lowest states are too close to rank with confidence. DFT often gives a metal weak moments that the real one lacks, so this one's may not be real."]}, "run_times": {"this_property": ["Our DFT code, r²SCAN single point with density of states (30 atoms, 120 k-points, 630-point k-mesh for the density of states, spin-polarised): 8.4 min on 16 vCPUs (AMD EPYC)."]}}